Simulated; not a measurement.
{"material": "R-3m PtCoO₂(01-12) on Im-3m Nb(110)", "family": "joints between two conductors", "design": {"substrate": "Nb", "film": "PtCoO2", "fit": 1}, "method": "One abrupt interface between two stoichiometric slabs in vacuum, at 0 K, with the film strained to the substrate. Indices are on the axes of each space group's standard setting. Each crystal was relaxed beforehand in r²SCAN+rVV10 in VASP. The learned potential PET-MAD ranked its faces and endings, and with D3 chose the arrangement, and but for magnetic metals and some other magnets set the film's thinning and inner displacements and each slab's far face, which DFT holds as they are. r²SCAN+rVV10 in our DFT code (PAW, 480 eV, dipole correction) relaxed up to 6 Å on each side of the interface, and the same atoms of each slab alone, for up to three pairs of endings. The values are those of the pair with the highest work of separation less the cost of its two cuts, which is the potential's less what the bare slabs gain in DFT.", "check_against_measurements": {"summary": "The works were compared with published values for 30 pairs. The 6 pairs of solid elements, whose values rest on estimated surface energies, were 0.27 J/m² off (root mean square), but the 24 of a metal on a carbide, nitride or boride, mostly measured as liquid drops and then raised by 28% (the median by which the solid metals' calculated surface energies exceed their liquids' measured surface tensions), were 1.3 J/m² too high on average, and their differences hardly beat predicting none (1.15 against 1.26 J/m²). The work functions of 41 faces, nearly all of elements, were 0.31 eV off, and 0.11 eV too low on average. Works between other compounds, and the distance, are unchecked. About a fifth of the library was added after this comparison: most of its magnets, ordered alloys and semimetals, every crystal of over 24 atoms, and those with Pr, Nd or a noble gas.", "properties": {"work of separation": {"bar": "missed, with an error in a change of 1.18 J/m², against a bar of 0.45 and 1.44 for predicting no change", "least_change_taken_as_resolved": "1.45 J/m²"}, "contact potential": {"bar": "missed, with an error in a change of 0.41 eV, against a bar of 0.30 and 0.82 for predicting no change", "least_change_taken_as_resolved": "0.45 eV"}}}, "warnings": ["Nothing tests how far the two crystals would react in time, or whether this interface could be grown. Other faces, endings or oxygen contents can give very different values."], "substrate": {"formula": "Nb", "space_group": "Im-3m", "lattice_lengths_A": [3.294, 3.294, 3.294], "face": "(110)", "cells_in_the_ending": 1, "outer_planes_before_relaxing": "Nb, Nb at 2.3 Å", "bare_work_function_eV": 4.68}, "film": {"formula": "PtCoO2", "space_group": "R-3m", "lattice_lengths_A": [2.815, 2.815, 17.819], "face": "(01-12)", "cells_in_the_ending": 1, "outer_planes_before_relaxing": "O, PtCo at 0.5 Å, O at 1.1 Å, O at 2.4 Å", "on_the_relaxed_bare_face": "each element's outermost atom lies at a depth of 0.0 Å for O, 0.5 Å for Co and 0.5 Å for Pt", "note": "The lattice lengths are the unstrained crystal's, and the bare levels the strained film's.", "bare_work_function_eV": 5.03}, "fit": "4 cells of PtCoO₂(01-12) on 9 of Nb(110), with [2-1-10] along [1-13], in 69.1 Å² and 125 atoms; the film is strained by +3.3% and −3.6% in the plane and +0.2% along its normal", "values": {"work_of_separation_J_per_m2": 4.09, "shortest_distance_across_A": 1.99, "contact_potential_eV": 0.35}, "standard_errors": {}, "definitions": {"work_of_separation_J_per_m2": "The energy to part the interface into two relaxed slabs, with the film still strained.", "shortest_distance_across_A": "The shortest distance between an atom of the substrate and one of the film.", "contact_potential_eV": "The film's work function less the substrate's, on the bare faces that join."}, "search": ["the learned potential PET-MAD, with D3's dispersion, relaxed 32 placings, and has a work of separation of 4.29 J/m² for this one", "PtCoO₂ ends, before relaxing and in one cell of its face, in O, PtCo at 0.5 Å, O at 1.1 Å, O at 2.4 Å"], "other_endings": [], "bonding": "shortest distance across 1.99 Å (O–Nb, the film's atom first); contacts within 1.17 times their covalent radii and 0.7 Å of both atoms' shortest: O–Nb 10.1 per nm² at 1.99–2.33 Å, Co–Nb 8.7 per nm² at 2.45–2.87 Å, Pt–Nb 8.7 per nm² at 2.62–3.13 Å", "structure": {"cell_A": [[0.951, 5.379, 0.0], [-12.363, 2.69, 0.0], [0.0, 0.0, 34.56]], "symbols": "Nb Nb Nb Nb Nb Nb Nb Nb Nb Nb Nb Nb Nb Nb Nb Nb Nb Nb Nb Nb Nb Nb Nb Nb Nb Nb Nb Nb Nb Nb Nb Nb Nb Nb Nb Nb Nb Nb Nb Nb Nb Nb Nb Nb Nb O Co Pt O O Co Pt O O Co Pt O O Co Pt O O Co Pt O O Co Pt O O Co Pt O O Co Pt O O Co Pt O O Co Pt O O Co Pt O O Co Pt O O Co Pt O O Co Pt O O Co Pt O O Co Pt O O Co Pt O O Co Pt O O Co Pt O O Co Pt O", "substrate_atoms": 45, "positions_from_the_learned_potential_A": [[-9.51, 2.69, 6.58], [-8.56, 4.03, 8.81], [-9.51, 2.69, 11.15], [-8.54, 4.03, 13.48], [-9.43, 2.71, 15.72], [-10.46, 5.38, 6.58], [-9.51, 6.72, 8.81], [-10.46, 5.38, 11.15], [-9.5, 6.71, 13.5], [-10.58, 5.45, 15.8], [-6.66, 2.69, 6.58], [-5.71, 4.03, 8.81], [-6.66, 2.69, 11.15], [-5.71, 4.0, 13.52], [-6.59, 2.5, 15.75], [-7.61, 5.38, 6.58], [-6.66, 6.72, 8.81], [-7.61, 5.38, 11.15], [-6.67, 6.67, 13.5], [-7.66, 5.28, 15.89], [-3.81, 2.69, 6.58], [-2.86, 4.03, 8.81], [-3.8, 2.69, 11.15], [-2.88, 4.02, 13.45], [-3.79, 2.68, 15.75], [-4.76, 5.38, 6.58], [-4.76, 1.34, 8.81], [-4.75, 5.38, 11.15], [-4.78, 1.31, 13.49], [-4.79, 5.26, 15.89], [0.95, 5.38, 6.58], [-11.41, 4.03, 8.81], [0.0, 0.0, 11.15], [-11.38, 4.07, 13.48], [-12.25, 2.86, 15.79], [-0.95, 2.69, 6.58], [-0.0, 4.03, 8.81], [-0.95, 2.69, 11.15], [0.03, 4.12, 13.47], [-1.0, 2.78, 15.69], [-1.9, 5.38, 6.58], [-1.9, 1.34, 8.81], [-1.9, 5.38, 11.15], [-1.89, 1.4, 13.44], [-1.91, 5.39, 15.73], [-7.03, 6.3, 27.98], [-6.16, 4.75, 27.49], [-8.88, 6.74, 27.45], [-4.65, 5.86, 27.05], [-6.52, 4.81, 25.68], [-5.1, 5.94, 25.19], [-8.44, 5.27, 25.14], [-4.17, 4.37, 24.65], [-5.58, 6.02, 23.35], [-4.64, 4.46, 22.83], [-7.5, 6.48, 22.83], [-3.23, 5.58, 22.31], [-5.11, 4.54, 20.99], [-3.68, 5.66, 20.47], [-7.02, 5.01, 20.52], [-8.91, 5.45, 20.01], [-4.2, 5.75, 18.59], [-9.46, 5.56, 18.05], [-6.11, 6.29, 18.1], [-8.04, 6.71, 17.48], [-0.85, 4.96, 27.98], [0.02, 3.41, 27.49], [-2.7, 5.39, 27.45], [-10.83, 7.2, 27.05], [-0.34, 3.47, 25.68], [-11.28, 7.28, 25.19], [-2.25, 3.92, 25.14], [-10.35, 5.72, 24.65], [0.6, 4.68, 23.35], [-10.83, 5.8, 22.83], [-1.32, 5.13, 22.83], [-9.41, 6.93, 22.32], [-11.29, 5.89, 21.0], [-9.86, 7.01, 20.5], [-0.85, 3.63, 20.52], [-2.74, 4.09, 19.99], [-10.36, 7.09, 18.65], [-3.26, 4.17, 18.03], [0.09, 4.79, 18.15], [-1.82, 5.3, 17.71], [-7.5, 3.61, 27.98], [-6.64, 2.06, 27.49], [-9.36, 4.05, 27.45], [-5.13, 3.17, 27.05], [-6.99, 2.12, 25.68], [-5.58, 3.25, 25.19], [-8.91, 2.58, 25.14], [-4.64, 1.68, 24.65], [-6.06, 3.33, 23.35], [-5.12, 1.77, 22.83], [-7.97, 3.79, 22.83], [-3.7, 2.89, 22.31], [-5.58, 1.85, 20.99], [-4.15, 2.97, 20.47], [-7.49, 2.32, 20.51], [-9.38, 2.76, 20.01], [-4.64, 3.05, 18.61], [-9.98, 2.87, 18.1], [-6.54, 3.58, 18.13], [-8.5, 3.98, 17.44], [-1.32, 2.27, 27.98], [-0.45, 0.72, 27.49], [-3.18, 2.7, 27.45], [-11.31, 4.51, 27.05], [-0.81, 0.78, 25.68], [-11.76, 4.59, 25.19], [-2.73, 1.23, 25.14], [-10.82, 3.03, 24.65], [0.12, 1.99, 23.35], [-11.3, 3.11, 22.83], [-1.79, 2.44, 22.83], [-9.88, 4.24, 22.32], [-11.76, 3.2, 21.0], [-10.33, 4.32, 20.5], [-1.32, 0.95, 20.52], [-3.21, 1.41, 20.0], [-10.81, 4.42, 18.65], [-3.74, 1.48, 18.06], [-0.34, 2.09, 18.13], [-2.31, 2.61, 17.46]], "relaxed_positions_A": [[-9.51, 2.69, 6.58], [-8.56, 4.03, 8.81], [-9.51, 2.69, 11.15], [-8.53, 4.03, 13.43], [-9.4, 2.69, 15.72], [-10.46, 5.38, 6.58], [-9.51, 6.72, 8.81], [-10.46, 5.38, 11.15], [-9.5, 6.71, 13.46], [-10.58, 5.42, 15.8], [-6.66, 2.69, 6.58], [-5.71, 4.03, 8.81], [-6.66, 2.69, 11.15], [-5.71, 4.01, 13.46], [-6.59, 2.54, 15.75], [-7.61, 5.38, 6.58], [-6.66, 6.72, 8.81], [-7.61, 5.38, 11.15], [-6.66, 6.67, 13.46], [-7.66, 5.28, 15.86], [-3.81, 2.69, 6.58], [-2.86, 4.03, 8.81], [-3.8, 2.69, 11.15], [-2.88, 4.02, 13.42], [-3.78, 2.68, 15.74], [-4.76, 5.38, 6.58], [-4.76, 1.34, 8.81], [-4.75, 5.38, 11.15], [-4.77, 1.32, 13.45], [-4.78, 5.3, 15.85], [0.95, 5.38, 6.58], [-11.41, 4.03, 8.81], [0.0, 0.0, 11.15], [-11.39, 4.06, 13.45], [-12.23, 2.82, 15.8], [-0.95, 2.69, 6.58], [-0.0, 4.03, 8.81], [-0.95, 2.69, 11.15], [0.03, 4.1, 13.45], [-0.98, 2.76, 15.69], [-1.9, 5.38, 6.58], [-1.9, 1.34, 8.81], [-1.9, 5.38, 11.15], [-1.89, 1.38, 13.42], [-1.94, 5.38, 15.73], [-7.04, 6.31, 28.01], [-6.18, 4.76, 27.51], [-8.9, 6.74, 27.47], [-4.66, 5.86, 27.08], [-6.53, 4.82, 25.7], [-5.12, 5.94, 25.21], [-8.45, 5.27, 25.16], [-4.18, 4.38, 24.68], [-5.6, 6.03, 23.38], [-4.66, 4.47, 22.86], [-7.51, 6.48, 22.86], [-3.24, 5.59, 22.33], [-5.13, 4.54, 21.02], [-3.71, 5.66, 20.49], [-7.05, 5.02, 20.55], [-8.93, 5.46, 20.04], [-4.21, 5.73, 18.63], [-9.48, 5.59, 18.02], [-6.13, 6.27, 18.11], [-8.04, 6.73, 17.46], [-0.86, 4.97, 28.01], [0.01, 3.42, 27.51], [-2.72, 5.4, 27.47], [-10.85, 7.21, 27.08], [-0.35, 3.47, 25.7], [-11.3, 7.29, 25.21], [-2.27, 3.93, 25.16], [-10.36, 5.73, 24.68], [0.58, 4.69, 23.38], [-10.84, 5.81, 22.86], [-1.33, 5.14, 22.86], [-9.42, 6.93, 22.35], [-11.31, 5.9, 21.03], [-9.88, 7.02, 20.51], [-0.88, 3.64, 20.55], [-2.76, 4.09, 20.0], [-10.37, 7.11, 18.67], [-3.29, 4.16, 18.03], [0.07, 4.8, 18.18], [-1.84, 5.28, 17.72], [-7.52, 3.62, 28.01], [-6.65, 2.07, 27.51], [-9.37, 4.06, 27.47], [-5.14, 3.17, 27.08], [-7.01, 2.13, 25.7], [-5.59, 3.25, 25.21], [-8.93, 2.58, 25.16], [-4.66, 1.69, 24.68], [-6.07, 3.34, 23.38], [-5.14, 1.78, 22.86], [-7.99, 3.79, 22.86], [-3.71, 2.9, 22.34], [-5.6, 1.85, 21.02], [-4.18, 2.97, 20.49], [-7.52, 2.32, 20.53], [-9.41, 2.77, 20.02], [-4.67, 3.05, 18.63], [-10.01, 2.9, 18.09], [-6.58, 3.57, 18.16], [-8.52, 4.0, 17.44], [-1.34, 2.28, 28.01], [-0.47, 0.73, 27.51], [-3.19, 2.71, 27.47], [-11.32, 4.52, 27.08], [-0.83, 0.78, 25.7], [-11.77, 4.6, 25.21], [-2.74, 1.24, 25.16], [-10.84, 3.04, 24.68], [0.11, 2.0, 23.38], [-11.32, 3.12, 22.86], [-1.81, 2.45, 22.86], [-9.89, 4.24, 22.35], [-11.79, 3.21, 21.03], [-10.35, 4.34, 20.52], [-1.35, 0.96, 20.54], [-3.24, 1.41, 20.01], [-10.83, 4.44, 18.68], [-3.78, 1.47, 18.06], [-0.38, 2.11, 18.17], [-2.34, 2.59, 17.48]], "largest_force_eV_per_A": 0.056}, "run_times": ["structure search with the learned potential PET-MAD and D3 (125 atoms): 154 s on 16 vCPUs (Intel Xeon).", "r²SCAN+rVV10 relaxation of a slab in our DFT code, 3 runs (45 to 125 atoms): 22 to 313 s each on 16 vCPUs (AMD EPYC, Intel Xeon).", "r²SCAN+rVV10 single point of a slab in our DFT code, 3 runs (45 to 125 atoms): 90 to 416 s each on 16 vCPUs (Intel Xeon)."]}